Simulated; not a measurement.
{"formula": "CsMgScS3", "space_group": "Cmcm", "property": "relaxed structure and formation energy", "method": {"name": "r²SCAN+rVV10", "program": "dft"}, "notes": ["A learned potential took the relaxation's first steps, and DFT finished it. No distortion of lower symmetry was looked for, except any that an order of spins or orbitals brings, so the crystal may be unstable against one.", "The hull is built from a list of measured and predicted phases of these elements, in the same method. Most of those were relaxed by a learned potential and then loosely by DFT, which in a few left the potential's cell as it was.", "In our tests the cohesive energies of 22 transition metals missed by 0.4 eV per atom on average, and a compound carries its elements' errors in proportion.", "A label such as S1 counts that element's sites, in the structure's order.", "Our list of phases has no other structure of this formula, so none was compared.", "The gap in r²SCAN+rVV10 is typically 20 to 30% too narrow, by our tests."], "structure": {"cell": {"a": 3.925, "b": 15.316, "c": 10.292}, "sites": [["Cs", "4c", 0, 0.2621, 0.25], ["Mg", "4c", 0, 0.5401, 0.25], ["Sc", "4a", 0, 0, 0], ["S", "4c", 0, 0.95, 0.25], ["S", "8f", 0, 0.3893, 0.5446]], "relaxed_in": "r²SCAN+rVV10", "before_relaxation": {"source": "a calculated one, made by putting other elements into a structure from the Materials Project or the Crystallography Open Database and relaxing it with the learned potential PET-OMat", "space_group": "Cmcm", "cell": {"a": 3.977, "b": 15.584, "c": 10.371}, "sites": [["Cs", "4c", 0, 0.261, 0.25], ["Mg", "4c", 0, 0.5366, 0.25], ["Sc", "4a", 0, 0, 0], ["S", "4c", 0, 0.9482, 0.25], ["S", "8f", 0, 0.3919, 0.5458]]}}, "values": {"formation_energy_eV_per_atom": -1.871, "energy_above_hull_meV_per_atom": 38, "cohesive_energy_eV_per_atom": 4.54, "band_gap_eV": 2.5, "gap_is_direct": false, "least_direct_gap_eV": 2.79, "density_g_per_cm3": 3.2, "volume_Å3_per_atom": 25.78, "magnetic_order": "none", "dimensions_of_bonding": 3, "is_polar": false, "nearest_neighbours_Å": {"Mg–S": 2.37, "Sc–S": 2.63, "Cs–S": 3.48}, "neighbours": {"Cs": "8 S (2 at 3.48, 2 at 3.60 and 4 at 3.70 Å)", "Mg": "4 S (2 at 2.37 and 2 at 2.40 Å) [MgS₄ tetrahedron, angles 105 to 126°]", "Sc": "6 S (4 at 2.63 and 2 at 2.68 Å) [ScS₆ octahedron, angles 84 to 96°]", "S1": "2 Mg at 2.40 Å (110° apart), 2 Sc at 2.68 Å and 2 Cs at 3.48 Å", "S2": "1 Mg at 2.37 Å, 2 Sc at 2.63 Å and 3 Cs (1 at 3.60 and 2 at 3.70 Å)"}, "shortest_distances_of_other_pairs_Å": {"Mg–Sc": 3.29, "Cs–Cs": 3.93, "Mg–Mg": 3.93, "Sc–Sc": 3.93, "Cs–Mg": 3.93}, "lowest_mixture_of_other_formulas": [{"formula": "CsScS2", "space_group": "P6_3/mmc", "share_of_atoms": 0.667, "formation_energy_eV_per_atom": -2.014, "structure_is_by_analogy": true}, {"formula": "MgS", "space_group": "Fm-3m", "share_of_atoms": 0.333, "formation_energy_eV_per_atom": -1.699, "structure_is_from": "the Materials Project"}], "energy_above_that_mixture_meV_per_atom": 38}, "notes_on_the_results": {"notes": ["Through its 4 S, Mg shares edges with 4 Sc, and corners with 2 Mg (Mg–S–Mg 110°). Through its 6 S, Sc shares edges with 4 Mg and 2 Sc, and corners with 2 Sc (Sc–S–Sc 147°). That count leaves out Cs.", "The formation energy is relative to bcc Cs, hcp Mg, hcp Sc (ferromagnetic in r²SCAN+rVV10, unlike the real metal; the moments lower that metal by about 40 meV per Sc atom) and orthorhombic S₈.", "No moments survive from a start with parallel spins.", "The band gap is indirect, from Γ to the zone-boundary point k = (0.5, 0.5, 0). The least direct gap lies at the zone-boundary point k = (0, 1, 0). Here k is in the reciprocal axes of the conventional cell."], "on_the_method": {"known_error": "On compounds with a large volume per atom in our tests, it missed measured formation enthalpies by 0.06 eV per atom and volumes by 1.7% on average. Its competing phases and elements may have used any of our builds. Put on one zero, their energies agreed within 0.13 meV per atom in nine of ten, but about one magnetic run in fifty ended in another state."}}, "run_times": {"relaxation_and_ground_state": ["The learned potential PET-MAD, first guess at the structure, which DFT may not use (12 atoms): 10 s on 4 vCPUs (Intel Xeon).", "r²SCAN+rVV10 single point, 2 runs (12 atoms): 21 s (120 k-points) and 28 s (48 k-points, spin-polarised) on 4 vCPUs (Intel Xeon).", "r²SCAN+rVV10 relaxation (12 atoms, 48 k-points, 5 steps): 12 s on 16 vCPUs (Intel Xeon).", "r²SCAN+rVV10 single point with band energies (12 atoms, 48 k-points, bands at 67 k-points): 12 s on 16 vCPUs (Intel Xeon).", "r²SCAN+rVV10 single point with band energies (12 atoms, 48 k-points, bands at 29 k-points): 21 s on 4 vCPUs (Intel Xeon).", "Together these used 12 vCPU-minutes."]}}